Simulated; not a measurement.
{"material": "amorphous Al₀.₅Si₀.₅O₁.₀₇N₀.₄₆ on 4H-SiC", "family": "amorphous insulators on GaN and silicon carbide", "design": {"channel": "4H-SiC", "host": "Al", "guest": "Si", "share": 0.5, "nitrogen": 0.3}, "what": "one periodic stack of amorphous Al₀.₅Si₀.₅O₁.₀₇N₀.₄₆ and 4H-SiC(0001), with two interfaces", "formula": "Al24C120H24N26O57Si144", "method": "Quenched from the melt with the learned potential PET-MAD, and partly relaxed in r²SCAN with the channel's inner planes held. The barriers use this stack's line-up, HSE06 edges for the channel, and dielectric-dependent PBE0 edges for the vibrating glass. The channel is two mirrored halves, whose backs are capped with hydrogen and face each other across a gap.", "check_against_measurements": {"summary": "Barriers for holes were compared with 18 photoemission values from three groups, mostly of simple oxides on GaN. A change of insulator within one group's values was 0.63 eV off, against 1.03 eV for predicting no change, but among the metal oxides alone it was hardly better than predicting no change. Barriers for electrons failed the same check (1.6 eV off, no better than no change), and oxynitrides, the interface's own dipole and the other properties are unchecked.", "properties": {"barrier for holes": {"bar": "missed, with an error in a change of 0.63 eV, where 0.5 was allowed and predicting no change gives 1.03", "least_change_taken_as_resolved": "0.65 eV"}}, "failed": {"barrier for electrons": "an error in a change of 1.63 eV, against a bar of 0.50 and 1.60 for predicting no change"}}, "known_limit": "Against 12 measured cases on GaN and SiC, ten of this method's conduction edges were within about 0.8 eV, as often high as low. MgO's was about 3 eV too low, and that of an oxide of Al and Ti 1.5 eV too high. So a change in the barrier for electrons between insulators was no better than predicting none.", "caveats": ["By our own rule, a cell is partly crystallised if its cations' strongest Bragg peak is over half a perfect crystal's. Glassy ones have 0.15 to 0.4 of it, and some lie between.", "The hybrid's gaps of these glasses can miss those of real films by about 2 eV either way. Silica's is 9.9 eV against a measured 8.9 (Afanas'ev and Stesmans, 2000), and MgO's barriers on GaN are 2.3 eV for holes and 0.1 for electrons, against a measured 1.2 and 2.8 (Supardan and colleagues, 2019)."], "against_photoemission": "This very pair wasn't compared. In the check's Al₂O₃ on 4H-SiC, the insulator's conduction edge over the channel's valence edge is 0.82 eV below one group's measured value, and the barrier for holes is 0.71 eV above one group's measured value. In the check's Al₂Hf₂O₇ on 4H-SiC, the insulator's conduction edge over the channel's valence edge is 0.24 eV below one group's measured value, and the barrier for holes is 1.01 eV above one group's measured value. In the check's SiO₂ on 4H-SiC, the insulator's conduction edge over the channel's valence edge is 0.13 eV above one group's measured value, and the barrier for holes is 0.88 eV above one group's measured value. Nitrogen moves the valence edge, and this design may miss by another amount.", "quench_ps": 13.8, "partly_crystallised": false, "strongest_bragg_peak_of_the_cations": 0.353, "barriers_ev": {"electrons": 1.557, "holes": 1.721}, "r2scan_gap_at_one_k_point_ev": 1.613, "largest_force_left_ev_angstrom": 0.071, "structure_from_learned_potential": {"lattice_angstrom": [[9.228, 5.328, 0.0], [-9.228, 5.328, 0.0], [0.0, 0.0, 46.678]], "sites_fractional": [["Si", 0.9914, 0.5026, 0.5881], ["Si", 0.1616, 0.8357, 0.5869], ["Si", 0.0011, 0.0072, 0.5858], ["Si", 0.1619, 0.3378, 0.5889], ["Si", 0.3338, 0.6734, 0.5901], ["Si", 0.3324, 0.1678, 0.5869], ["Si", 0.4958, 0.4954, 0.5888], ["Si", 0.6585, 0.8346, 0.5878], ["Si", 0.4953, 0.9995, 0.586], ["Si", 0.6654, 0.3371, 0.5863], ["Si", 0.8315, 0.6751, 0.5851], ["Si", 0.8298, 0.1683, 0.5849], ["C", 0.1632, 0.6679, 0.5755], ["C", 0.3284, 0.9994, 0.5734], ["C", 0.1665, 0.1729, 0.5737], ["C", 0.3311, 0.5031, 0.5761], ["C", 0.4955, 0.8334, 0.5728], ["C", 0.4978, 0.3334, 0.5729], ["C", 0.6601, 0.6672, 0.5747], ["C", 0.8301, 0.999, 0.5738], ["C", 0.6634, 0.1681, 0.5733], ["C", 0.8306, 0.5052, 0.5732], ["C", 1.0, 0.8402, 0.5724], ["C", 0.9968, 0.338, 0.5734], ["Si", 0.1664, 0.6666, 0.534], ["Si", 0.3322, 0.9995, 0.5331], ["Si", 0.1669, 0.1684, 0.5332], ["Si", 0.3329, 0.5006, 0.5344], ["Si", 0.4987, 0.8324, 0.5331], ["Si", 0.4994, 0.3334, 0.533], ["Si", 0.6646, 0.6663, 0.5336], ["Si", 0.8326, 0.9992, 0.533], ["Si", 0.666, 0.1669, 0.5329], ["Si", 0.8331, 0.5006, 0.5329], ["Si", 0.0006, 0.835, 0.5325], ["Si", 0.0, 0.3348, 0.5332], ["C", 0.1667, 0.5, 0.5198], ["C", 0.3333, 0.8333, 0.5198], ["C", 0.1667, 1.0, 0.5198], ["C", 0.3333, 0.3333, 0.5198], ["C", 0.5, 0.6667, 0.5198], ["C", 0.5, 0.1667, 0.5198], ["C", 0.6667, 0.5, 0.5198], ["C", 0.8333, 0.8333, 0.5198], ["C", 0.6667, 1.0, 0.5198], ["C", 0.8333, 0.3333, 0.5198], ["C", 0.0, 0.6667, 0.5198], ["C", 0.0, 0.1667, 0.5198], ["Si", 0.1667, 0.5, 0.4792], ["Si", 0.3333, 0.8333, 0.4792], ["Si", 0.1667, 1.0, 0.4792], ["Si", 0.3333, 0.3333, 0.4792], ["Si", 0.5, 0.6667, 0.4792], ["Si", 0.5, 0.1667, 0.4792], ["Si", 0.6667, 0.5, 0.4792], ["Si", 0.8333, 0.8333, 0.4792], ["Si", 0.6667, 1.0, 0.4792], ["Si", 0.8333, 0.3333, 0.4792], ["Si", 0.0, 0.6667, 0.4792], ["Si", 0.0, 0.1667, 0.4792], ["C", 0.1667, 0.6667, 0.4657], ["C", 0.3333, 0.0, 0.4657], ["C", 0.1667, 0.1667, 0.4657], ["C", 0.3333, 0.5, 0.4657], ["C", 0.5, 0.8333, 0.4657], ["C", 0.5, 0.3333, 0.4657], ["C", 0.6667, 0.6667, 0.4657], ["C", 0.8333, 0.0, 0.4657], ["C", 0.6667, 0.1667, 0.4657], ["C", 0.8333, 0.5, 0.4657], ["C", 0.0, 0.8333, 0.4657], ["C", 0.0, 0.3333, 0.4657], ["Si", 0.1667, 0.6667, 0.4253], ["Si", 0.3333, 0.0, 0.4253], ["Si", 0.1667, 0.1667, 0.4253], ["Si", 0.3333, 0.5, 0.4253], ["Si", 0.5, 0.8333, 0.4253], ["Si", 0.5, 0.3333, 0.4253], ["Si", 0.6667, 0.6667, 0.4253], ["Si", 0.8333, 0.0, 0.4253], ["Si", 0.6667, 0.1667, 0.4253], ["Si", 0.8333, 0.5, 0.4253], ["Si", 0.0, 0.8333, 0.4253], ["Si", 0.0, 0.3333, 0.4253], ["C", 1.0, 0.5, 0.4119], ["C", 0.1667, 0.8333, 0.4119], ["C", 0.0, 0.0, 0.4119], ["C", 0.1667, 0.3333, 0.4119], ["C", 0.3333, 0.6667, 0.4119], ["C", 0.3333, 0.1667, 0.4119], ["C", 0.5, 0.5, 0.4119], ["C", 0.6667, 0.8333, 0.4119], ["C", 0.5, 1.0, 0.4119], ["C", 0.6667, 0.3333, 0.4119], ["C", 0.8333, 0.6667, 0.4119], ["C", 0.8333, 0.1667, 0.4119], ["Si", 1.0, 0.5, 0.3713], ["Si", 0.1667, 0.8333, 0.3713], ["Si", 0.0, 0.0, 0.3713], ["Si", 0.1667, 0.3333, 0.3713], ["Si", 0.3333, 0.6667, 0.3713], ["Si", 0.3333, 0.1667, 0.3713], ["Si", 0.5, 0.5, 0.3713], ["Si", 0.6667, 0.8333, 0.3713], ["Si", 0.5, 1.0, 0.3713], ["Si", 0.6667, 0.3333, 0.3713], ["Si", 0.8333, 0.6667, 0.3713], ["Si", 0.8333, 0.1667, 0.3713], ["C", 0.1667, 0.6667, 0.3578], ["C", 0.3333, 0.0, 0.3578], ["C", 0.1667, 0.1667, 0.3578], ["C", 0.3333, 0.5, 0.3578], ["C", 0.5, 0.8333, 0.3578], ["C", 0.5, 0.3333, 0.3578], ["C", 0.6667, 0.6667, 0.3578], ["C", 0.8333, 0.0, 0.3578], ["C", 0.6667, 0.1667, 0.3578], ["C", 0.8333, 0.5, 0.3578], ["C", 0.0, 0.8333, 0.3578], ["C", 0.0, 0.3333, 0.3578], ["H", 0.1667, 0.6667, 0.3349], ["H", 0.3333, 0.0, 0.3349], ["H", 0.1667, 0.1667, 0.3349], ["H", 0.3333, 0.5, 0.3349], ["H", 0.5, 0.8333, 0.3349], ["H", 0.5, 0.3333, 0.3349], ["H", 0.6667, 0.6667, 0.3349], ["H", 0.8333, 0.0, 0.3349], ["H", 0.6667, 0.1667, 0.3349], ["H", 0.8333, 0.5, 0.3349], ["H", 0.0, 0.8333, 0.3349], ["H", 0.0, 0.3333, 0.3349], ["Si", 0.9948, 0.4933, 0.0006], ["Si", 0.1775, 0.8393, 0.9976], ["Si", 0.9994, 0.0004, 0.0057], ["Si", 0.1632, 0.3344, 0.9983], ["Si", 0.3288, 0.6625, 1.0], ["Si", 0.3379, 0.1677, 0.0002], ["Si", 0.4979, 0.5009, 0.001], ["Si", 0.6546, 0.8287, 0.9971], ["Si", 0.501, 0.0034, 0.0004], ["Si", 0.6678, 0.3375, 0.0011], ["Si", 0.8357, 0.6724, 0.998], ["Si", 0.8303, 0.1624, 0.9995], ["C", 0.1618, 0.6646, 0.0122], ["C", 0.3348, 0.0023, 0.0144], ["C", 0.1673, 0.1685, 0.0121], ["C", 0.3289, 0.4965, 0.0138], ["C", 0.4957, 0.8325, 0.0136], ["C", 0.5009, 0.3345, 0.0146], ["C", 0.6672, 0.6702, 0.0124], ["C", 0.8282, 0.9955, 0.0121], ["C", 0.67, 0.1698, 0.0133], ["C", 0.834, 0.5043, 0.0133], ["C", 0.0048, 0.836, 0.0121], ["C", 0.9966, 0.3284, 0.0136], ["Si", 0.166, 0.6667, 0.0533], ["Si", 0.3337, 0.0001, 0.0541], ["Si", 0.1674, 0.1677, 0.0541], ["Si", 0.3322, 0.4993, 0.0539], ["Si", 0.499, 0.8325, 0.0537], ["Si", 0.5005, 0.3334, 0.0544], ["Si", 0.6666, 0.6675, 0.0532], ["Si", 0.8315, 0.9988, 0.0541], ["Si", 0.6676, 0.1676, 0.054], ["Si", 0.8333, 0.5011, 0.0539], ["Si", 0.0011, 0.8333, 0.0539], ["Si", 0.9994, 0.3327, 0.054], ["C", 0.1667, 0.5, 0.0673], ["C", 0.3333, 0.8333, 0.0673], ["C", 0.1667, 1.0, 0.0673], ["C", 0.3333, 0.3333, 0.0673], ["C", 0.5, 0.6667, 0.0673], ["C", 0.5, 0.1667, 0.0673], ["C", 0.6667, 0.5, 0.0673], ["C", 0.8333, 0.8333, 0.0673], ["C", 0.6667, 1.0, 0.0673], ["C", 0.8333, 0.3333, 0.0673], ["C", 0.0, 0.6667, 0.0673], ["C", 0.0, 0.1667, 0.0673], ["Si", 0.1667, 0.5, 0.1079], ["Si", 0.3333, 0.8333, 0.1079], ["Si", 0.1667, 1.0, 0.1079], ["Si", 0.3333, 0.3333, 0.1079], ["Si", 0.5, 0.6667, 0.1079], ["Si", 0.5, 0.1667, 0.1079], ["Si", 0.6667, 0.5, 0.1079], ["Si", 0.8333, 0.8333, 0.1079], ["Si", 0.6667, 1.0, 0.1079], ["Si", 0.8333, 0.3333, 0.1079], ["Si", 0.0, 0.6667, 0.1079], ["Si", 0.0, 0.1667, 0.1079], ["C", 0.1667, 0.6667, 0.1214], ["C", 0.3333, 0.0, 0.1214], ["C", 0.1667, 0.1667, 0.1214], ["C", 0.3333, 0.5, 0.1214], ["C", 0.5, 0.8333, 0.1214], ["C", 0.5, 0.3333, 0.1214], ["C", 0.6667, 0.6667, 0.1214], ["C", 0.8333, 0.0, 0.1214], ["C", 0.6667, 0.1667, 0.1214], ["C", 0.8333, 0.5, 0.1214], ["C", 0.0, 0.8333, 0.1214], ["C", 0.0, 0.3333, 0.1214], ["Si", 0.1667, 0.6667, 0.1618], ["Si", 0.3333, 0.0, 0.1618], ["Si", 0.1667, 0.1667, 0.1618], ["Si", 0.3333, 0.5, 0.1618], ["Si", 0.5, 0.8333, 0.1618], ["Si", 0.5, 0.3333, 0.1618], ["Si", 0.6667, 0.6667, 0.1618], ["Si", 0.8333, 0.0, 0.1618], ["Si", 0.6667, 0.1667, 0.1618], ["Si", 0.8333, 0.5, 0.1618], ["Si", 0.0, 0.8333, 0.1618], ["Si", 0.0, 0.3333, 0.1618], ["C", 1.0, 0.5, 0.1752], ["C", 0.1667, 0.8333, 0.1752], ["C", 0.0, 0.0, 0.1752], ["C", 0.1667, 0.3333, 0.1752], ["C", 0.3333, 0.6667, 0.1752], ["C", 0.3333, 0.1667, 0.1752], ["C", 0.5, 0.5, 0.1752], ["C", 0.6667, 0.8333, 0.1752], ["C", 0.5, 1.0, 0.1752], ["C", 0.6667, 0.3333, 0.1752], ["C", 0.8333, 0.6667, 0.1752], ["C", 0.8333, 0.1667, 0.1752], ["Si", 1.0, 0.5, 0.2158], ["Si", 0.1667, 0.8333, 0.2158], ["Si", 0.0, 0.0, 0.2158], ["Si", 0.1667, 0.3333, 0.2158], ["Si", 0.3333, 0.6667, 0.2158], ["Si", 0.3333, 0.1667, 0.2158], ["Si", 0.5, 0.5, 0.2158], ["Si", 0.6667, 0.8333, 0.2158], ["Si", 0.5, 1.0, 0.2158], ["Si", 0.6667, 0.3333, 0.2158], ["Si", 0.8333, 0.6667, 0.2158], ["Si", 0.8333, 0.1667, 0.2158], ["C", 0.1667, 0.6667, 0.2293], ["C", 0.3333, 0.0, 0.2293], ["C", 0.1667, 0.1667, 0.2293], ["C", 0.3333, 0.5, 0.2293], ["C", 0.5, 0.8333, 0.2293], ["C", 0.5, 0.3333, 0.2293], ["C", 0.6667, 0.6667, 0.2293], ["C", 0.8333, 0.0, 0.2293], ["C", 0.6667, 0.1667, 0.2293], ["C", 0.8333, 0.5, 0.2293], ["C", 0.0, 0.8333, 0.2293], ["C", 0.0, 0.3333, 0.2293], ["H", 0.1667, 0.6667, 0.2522], ["H", 0.3333, 0.0, 0.2522], ["H", 0.1667, 0.1667, 0.2522], ["H", 0.3333, 0.5, 0.2522], ["H", 0.5, 0.8333, 0.2522], ["H", 0.5, 0.3333, 0.2522], ["H", 0.6667, 0.6667, 0.2522], ["H", 0.8333, 0.0, 0.2522], ["H", 0.6667, 0.1667, 0.2522], ["H", 0.8333, 0.5, 0.2522], ["H", 0.0, 0.8333, 0.2522], ["H", 0.0, 0.3333, 0.2522], ["N", 0.7541, 0.718, 0.9112], ["O", 0.9191, 0.1202, 0.6668], ["Al", 0.7556, 0.0943, 0.6835], ["O", 0.5621, 0.2586, 0.7659], ["Al", 0.8025, 0.7358, 0.873], ["Al", 0.498, 0.3452, 0.9516], ["Si", 0.756, 0.9805, 0.9411], ["O", 0.8317, 0.1461, 0.9627], ["O", 0.6434, 0.7786, 0.7526], ["O", 0.7606, 0.9613, 0.711], ["Al", 0.0573, 0.8469, 0.7031], ["Si", 0.1675, 0.6965, 0.7988], ["N", 0.5101, 0.1194, 0.7127], ["Al", 0.214, 0.9618, 0.8946], ["Si", 0.6132, 0.2824, 0.6941], ["O", 0.6325, 0.6821, 0.6992], ["Al", 0.5451, 0.4361, 0.8408], ["Si", 0.011, 0.6788, 0.8977], ["N", 0.2207, 0.9969, 0.8562], ["Al", 0.4557, 0.7175, 0.9403], ["N", 0.4017, 0.4985, 0.8308], ["Si", 0.4937, 0.3163, 0.6362], ["Si", 0.589, 0.5687, 0.906], ["N", 0.0432, 0.8385, 0.9143], ["Si", 0.4732, 0.627, 0.8564], ["Si", 0.2724, 0.0178, 0.7951], ["O", 0.9841, 0.5082, 0.72], ["N", 0.4882, 0.2739, 0.8624], ["N", 0.8169, 0.795, 0.7977], ["Al", 0.7077, 0.3507, 0.7889], ["Al", 0.1514, 0.6293, 0.7037], ["O", 0.9044, 0.9621, 0.9434], ["O", 0.6832, 0.4723, 0.8147], ["O", 0.2297, 0.1164, 0.6759], ["O", 0.2208, 0.8184, 0.7019], ["O", 0.2124, 0.8629, 0.9639], ["O", 0.1818, 0.3301, 0.794], ["Si", 0.7756, 0.1159, 0.8226], ["Al", 0.3721, 0.9595, 0.942], ["O", 0.3214, 0.6474, 0.9659], ["O", 0.0298, 0.8491, 0.6653], ["O", 0.1261, 0.2545, 0.7099], ["Al", 0.6778, 0.8319, 0.7873], ["N", 0.9807, 0.5143, 0.6264], ["Al", 0.0552, 0.3768, 0.7088], ["O", 0.3418, 0.2245, 0.729], ["O", 0.4022, 0.8305, 0.9212], ["O", 0.8504, 0.7089, 0.6192], ["N", 0.6945, 0.4316, 0.7148], ["O", 0.029, 0.7054, 0.8135], ["N", 0.1145, 0.0299, 0.799], ["N", 0.6328, 0.837, 0.9607], ["O", 0.74, 0.2742, 0.6716], ["O", 0.6357, 0.8394, 0.6227], ["O", 0.9345, 0.5364, 0.9167], ["Si", 0.9834, 0.172, 0.6356], ["Si", 0.2067, 0.1609, 0.7071], ["Al", 0.5051, 0.9116, 0.8898], ["N", 0.8423, 0.5185, 0.7694], ["Si", 0.8073, 0.4176, 0.6464], ["O", 0.9024, 0.6957, 0.7187], ["Si", 0.8521, 0.5258, 0.7341], ["O", 0.8803, 0.221, 0.7126], ["Al", 0.4349, 0.9286, 0.7004], ["O", 0.4892, 0.9809, 0.6204], ["O", 0.1354, 0.325, 0.9638], ["O", 0.775, 0.2476, 0.806], ["O", 0.3566, 0.184, 0.9657], ["N", 0.3405, 0.1651, 0.6236], ["O", 0.1166, 0.4992, 0.6763], ["Al", 0.174, 0.021, 0.6433], ["O", 0.1997, 0.7009, 0.7652], ["O", 0.4072, 0.1392, 0.8134], ["Si", 0.3932, 0.1074, 0.8486], ["N", 0.8584, 0.678, 0.9619], ["N", 0.5578, 0.4001, 0.9155], ["N", 0.5546, 0.9336, 0.6718], ["O", 0.8409, 0.1628, 0.6198], ["Al", 0.736, 0.5971, 0.6944], ["O", 0.9795, 0.1277, 0.76], ["Si", 0.964, 0.7067, 0.6421], ["N", 0.604, 0.5907, 0.8675], ["Si", 0.2912, 0.4974, 0.8046], ["O", 0.5125, 0.0254, 0.9665], ["N", 0.3969, 0.0799, 0.9103], ["O", 0.4891, 0.0209, 0.8559], ["Si", 0.5022, 0.8541, 0.6387], ["N", 0.6959, 0.0058, 0.9083], ["O", 0.9592, 0.4496, 0.9654], ["Al", 0.9416, 0.0957, 0.7238], ["O", 0.9384, 0.2701, 0.9101], ["N", 0.6617, 0.3441, 0.6229], ["O", 0.3166, 0.0207, 0.7617], ["O", 0.296, 0.8679, 0.8089], ["O", 0.1956, 0.5761, 0.8145], ["N", 0.4634, 0.7736, 0.8598], ["Si", 0.6248, 0.8006, 0.7194], ["N", 0.1326, 0.3346, 0.6261], ["Al", 0.0665, 0.8084, 0.8502], ["Si", 0.7878, 0.175, 0.8923], ["Si", 0.5321, 0.2499, 0.8965], ["O", 0.5192, 0.3213, 0.6708], ["O", 0.9052, 0.6438, 0.8688], ["O", 0.0627, 0.0026, 0.7183], ["Si", 0.0685, 0.161, 0.7888], ["O", 0.688, 0.2511, 0.896], ["O", 0.0205, 0.0393, 0.6228], ["O", 0.39, 0.6004, 0.7784], ["O", 0.4921, 0.4629, 0.6237], ["Al", 0.8363, 0.6334, 0.7974], ["N", 0.9326, 0.8797, 0.851], ["O", 0.4938, 0.4923, 0.9666], ["Si", 0.4428, 0.1623, 0.7432], ["O", 0.1354, 0.8403, 0.6228], ["N", 0.638, 0.9504, 0.8095], ["O", 0.1617, 0.7537, 0.8788], ["Al", 0.8391, 0.5067, 0.9482], ["O", 0.4605, 0.6045, 0.9131], ["O", 0.4613, 0.8008, 0.7238], ["N", 0.8415, 0.5715, 0.6646], ["O", 0.9294, 0.0946, 0.8138], ["O", 0.8011, 0.149, 0.8572], ["N", 0.3379, 0.6865, 0.628], ["Al", 0.33, 0.6613, 0.7499], ["Si", 0.9425, 0.9325, 0.8181], ["Al", 0.4704, 0.8907, 0.8302], ["O", 0.2258, 0.5389, 0.7236], ["Al", 0.987, 0.3132, 0.9456], ["O", 0.6706, 0.3601, 0.9653], ["Si", 0.8939, 0.8045, 0.9343], ["Al", 0.163, 0.5163, 0.6401]]}, "structure_after_r2scan": {"lattice_angstrom": [[9.228, 5.328, 0.0], [-9.228, 5.328, 0.0], [0.0, 0.0, 46.678]], "sites_fractional": [["Si", 0.9936, 0.5011, 0.5879], ["Si", 0.1633, 0.8338, 0.5866], ["Si", 0.0028, 0.0048, 0.5858], ["Si", 0.1635, 0.3355, 0.5886], ["Si", 0.3363, 0.6722, 0.5899], ["Si", 0.3343, 0.1661, 0.5873], ["Si", 0.4978, 0.4933, 0.5891], ["Si", 0.6608, 0.833, 0.5876], ["Si", 0.4974, 0.9978, 0.5863], ["Si", 0.6675, 0.3353, 0.5863], ["Si", 0.8331, 0.6733, 0.5854], ["Si", 0.8318, 0.1663, 0.5851], ["C", 0.1652, 0.6665, 0.5753], ["C", 0.3306, 0.9983, 0.5736], ["C", 0.1682, 0.1709, 0.5738], ["C", 0.3334, 0.5017, 0.5761], ["C", 0.4976, 0.8327, 0.5728], ["C", 0.4995, 0.332, 0.5731], ["C", 0.6618, 0.6654, 0.5749], ["C", 0.8319, 0.9976, 0.5737], ["C", 0.6651, 0.1665, 0.5735], ["C", 0.8322, 0.5039, 0.5733], ["C", 0.001, 0.8382, 0.5725], ["C", 0.998, 0.3363, 0.5734], ["Si", 0.1667, 0.6663, 0.5339], ["Si", 0.3325, 0.9993, 0.5332], ["Si", 0.1673, 0.168, 0.5333], ["Si", 0.3334, 0.5003, 0.5343], ["Si", 0.499, 0.8323, 0.533], ["Si", 0.4997, 0.333, 0.5331], ["Si", 0.6648, 0.6659, 0.5337], ["Si", 0.8329, 0.9988, 0.5331], ["Si", 0.6662, 0.1665, 0.533], ["Si", 0.8333, 0.5004, 0.533], ["Si", 0.0006, 0.8348, 0.5325], ["Si", 0.0, 0.3345, 0.5332], ["C", 0.1667, 0.5, 0.5198], ["C", 0.3333, 0.8333, 0.5198], ["C", 0.1667, 1.0, 0.5198], ["C", 0.3333, 0.3333, 0.5198], ["C", 0.5, 0.6667, 0.5198], ["C", 0.5, 0.1667, 0.5198], ["C", 0.6667, 0.5, 0.5198], ["C", 0.8333, 0.8333, 0.5198], ["C", 0.6667, 1.0, 0.5198], ["C", 0.8333, 0.3333, 0.5198], ["C", 0.0, 0.6667, 0.5198], ["C", 0.0, 0.1667, 0.5198], ["Si", 0.1667, 0.5, 0.4792], ["Si", 0.3333, 0.8333, 0.4792], ["Si", 0.1667, 1.0, 0.4792], ["Si", 0.3333, 0.3333, 0.4792], ["Si", 0.5, 0.6667, 0.4792], ["Si", 0.5, 0.1667, 0.4792], ["Si", 0.6667, 0.5, 0.4792], ["Si", 0.8333, 0.8333, 0.4792], ["Si", 0.6667, 1.0, 0.4792], ["Si", 0.8333, 0.3333, 0.4792], ["Si", 0.0, 0.6667, 0.4792], ["Si", 0.0, 0.1667, 0.4792], ["C", 0.1667, 0.6667, 0.4657], ["C", 0.3333, 0.0, 0.4657], ["C", 0.1667, 0.1667, 0.4657], ["C", 0.3333, 0.5, 0.4657], ["C", 0.5, 0.8333, 0.4657], ["C", 0.5, 0.3333, 0.4657], ["C", 0.6667, 0.6667, 0.4657], ["C", 0.8333, 0.0, 0.4657], ["C", 0.6667, 0.1667, 0.4657], ["C", 0.8333, 0.5, 0.4657], ["C", 0.0, 0.8333, 0.4657], ["C", 0.0, 0.3333, 0.4657], ["Si", 0.1667, 0.6667, 0.4253], ["Si", 0.3333, 0.0, 0.4253], ["Si", 0.1667, 0.1667, 0.4253], ["Si", 0.3333, 0.5, 0.4253], ["Si", 0.5, 0.8333, 0.4253], ["Si", 0.5, 0.3333, 0.4253], ["Si", 0.6667, 0.6667, 0.4253], ["Si", 0.8333, 0.0, 0.4253], ["Si", 0.6667, 0.1667, 0.4253], ["Si", 0.8333, 0.5, 0.4253], ["Si", 0.0, 0.8333, 0.4253], ["Si", 0.0, 0.3333, 0.4253], ["C", 1.0, 0.5, 0.4119], ["C", 0.1667, 0.8333, 0.4119], ["C", 0.0, 0.0, 0.4119], ["C", 0.1667, 0.3333, 0.4119], ["C", 0.3333, 0.6667, 0.4119], ["C", 0.3333, 0.1667, 0.4119], ["C", 0.5, 0.5, 0.4119], ["C", 0.6667, 0.8333, 0.4119], ["C", 0.5, 1.0, 0.4119], ["C", 0.6667, 0.3333, 0.4119], ["C", 0.8333, 0.6667, 0.4119], ["C", 0.8333, 0.1667, 0.4119], ["Si", 1.0, 0.5, 0.3713], ["Si", 0.1667, 0.8333, 0.3713], ["Si", 0.0, 0.0, 0.3713], ["Si", 0.1667, 0.3333, 0.3713], ["Si", 0.3333, 0.6667, 0.3713], ["Si", 0.3333, 0.1667, 0.3713], ["Si", 0.5, 0.5, 0.3713], ["Si", 0.6667, 0.8333, 0.3713], ["Si", 0.5, 1.0, 0.3713], ["Si", 0.6667, 0.3333, 0.3713], ["Si", 0.8333, 0.6667, 0.3713], ["Si", 0.8333, 0.1667, 0.3713], ["C", 0.1667, 0.6667, 0.3578], ["C", 0.3333, 0.0, 0.3578], ["C", 0.1667, 0.1667, 0.3578], ["C", 0.3333, 0.5, 0.3578], ["C", 0.5, 0.8333, 0.3578], ["C", 0.5, 0.3333, 0.3578], ["C", 0.6667, 0.6667, 0.3578], ["C", 0.8333, 0.0, 0.3578], ["C", 0.6667, 0.1667, 0.3578], ["C", 0.8333, 0.5, 0.3578], ["C", 0.0, 0.8333, 0.3578], ["C", 0.0, 0.3333, 0.3578], ["H", 0.1667, 0.6667, 0.3349], ["H", 0.3333, 0.0, 0.3349], ["H", 0.1667, 0.1667, 0.3349], ["H", 0.3333, 0.5, 0.3349], ["H", 0.5, 0.8333, 0.3349], ["H", 0.5, 0.3333, 0.3349], ["H", 0.6667, 0.6667, 0.3349], ["H", 0.8333, 0.0, 0.3349], ["H", 0.6667, 0.1667, 0.3349], ["H", 0.8333, 0.5, 0.3349], ["H", 0.0, 0.8333, 0.3349], ["H", 0.0, 0.3333, 0.3349], ["Si", 0.9961, 0.4911, 0.0008], ["Si", 0.1802, 0.8378, 0.9975], ["Si", 0.0003, 0.9986, 0.0046], ["Si", 0.1657, 0.3334, 0.9986], ["Si", 0.3313, 0.6616, 0.9998], ["Si", 0.3384, 0.1668, 0.0002], ["Si", 0.5001, 0.4995, 0.0009], ["Si", 0.6573, 0.8272, 0.9976], ["Si", 0.5028, 0.0024, 0.0005], ["Si", 0.6691, 0.3353, 0.0016], ["Si", 0.8381, 0.6693, 0.9983], ["Si", 0.8325, 0.1609, 0.9998], ["C", 0.1637, 0.6629, 0.0121], ["C", 0.3366, 0.0017, 0.0143], ["C", 0.1678, 0.1667, 0.0122], ["C", 0.3317, 0.4962, 0.0138], ["C", 0.4974, 0.8315, 0.0136], ["C", 0.5021, 0.3333, 0.0147], ["C", 0.6691, 0.668, 0.0125], ["C", 0.83, 0.9943, 0.0124], ["C", 0.6717, 0.1683, 0.0134], ["C", 0.8355, 0.5019, 0.0137], ["C", 0.0066, 0.8352, 0.0119], ["C", 0.9985, 0.3272, 0.0138], ["Si", 0.1662, 0.6663, 0.0531], ["Si", 0.3339, 0.0, 0.0539], ["Si", 0.1672, 0.167, 0.054], ["Si", 0.3326, 0.4992, 0.0538], ["Si", 0.4991, 0.8323, 0.0536], ["Si", 0.5006, 0.3332, 0.0543], ["Si", 0.6668, 0.667, 0.0532], ["Si", 0.8319, 0.9985, 0.054], ["Si", 0.6679, 0.1673, 0.0539], ["Si", 0.8334, 0.5006, 0.0539], ["Si", 0.0015, 0.8336, 0.0537], ["Si", 0.9996, 0.3323, 0.054], ["C", 0.1667, 0.5, 0.0673], ["C", 0.3333, 0.8333, 0.0673], ["C", 0.1667, 1.0, 0.0673], ["C", 0.3333, 0.3333, 0.0673], ["C", 0.5, 0.6667, 0.0673], ["C", 0.5, 0.1667, 0.0673], ["C", 0.6667, 0.5, 0.0673], ["C", 0.8333, 0.8333, 0.0673], ["C", 0.6667, 1.0, 0.0673], ["C", 0.8333, 0.3333, 0.0673], ["C", 0.0, 0.6667, 0.0673], ["C", 0.0, 0.1667, 0.0673], ["Si", 0.1667, 0.5, 0.1079], ["Si", 0.3333, 0.8333, 0.1079], ["Si", 0.1667, 1.0, 0.1079], ["Si", 0.3333, 0.3333, 0.1079], ["Si", 0.5, 0.6667, 0.1079], ["Si", 0.5, 0.1667, 0.1079], ["Si", 0.6667, 0.5, 0.1079], ["Si", 0.8333, 0.8333, 0.1079], ["Si", 0.6667, 1.0, 0.1079], ["Si", 0.8333, 0.3333, 0.1079], ["Si", 0.0, 0.6667, 0.1079], ["Si", 0.0, 0.1667, 0.1079], ["C", 0.1667, 0.6667, 0.1214], ["C", 0.3333, 0.0, 0.1214], ["C", 0.1667, 0.1667, 0.1214], ["C", 0.3333, 0.5, 0.1214], ["C", 0.5, 0.8333, 0.1214], ["C", 0.5, 0.3333, 0.1214], ["C", 0.6667, 0.6667, 0.1214], ["C", 0.8333, 0.0, 0.1214], ["C", 0.6667, 0.1667, 0.1214], ["C", 0.8333, 0.5, 0.1214], ["C", 0.0, 0.8333, 0.1214], ["C", 0.0, 0.3333, 0.1214], ["Si", 0.1667, 0.6667, 0.1618], ["Si", 0.3333, 0.0, 0.1618], ["Si", 0.1667, 0.1667, 0.1618], ["Si", 0.3333, 0.5, 0.1618], ["Si", 0.5, 0.8333, 0.1618], ["Si", 0.5, 0.3333, 0.1618], ["Si", 0.6667, 0.6667, 0.1618], ["Si", 0.8333, 0.0, 0.1618], ["Si", 0.6667, 0.1667, 0.1618], ["Si", 0.8333, 0.5, 0.1618], ["Si", 0.0, 0.8333, 0.1618], ["Si", 0.0, 0.3333, 0.1618], ["C", 1.0, 0.5, 0.1752], ["C", 0.1667, 0.8333, 0.1752], ["C", 0.0, 0.0, 0.1752], ["C", 0.1667, 0.3333, 0.1752], ["C", 0.3333, 0.6667, 0.1752], ["C", 0.3333, 0.1667, 0.1752], ["C", 0.5, 0.5, 0.1752], ["C", 0.6667, 0.8333, 0.1752], ["C", 0.5, 1.0, 0.1752], ["C", 0.6667, 0.3333, 0.1752], ["C", 0.8333, 0.6667, 0.1752], ["C", 0.8333, 0.1667, 0.1752], ["Si", 1.0, 0.5, 0.2158], ["Si", 0.1667, 0.8333, 0.2158], ["Si", 0.0, 0.0, 0.2158], ["Si", 0.1667, 0.3333, 0.2158], ["Si", 0.3333, 0.6667, 0.2158], ["Si", 0.3333, 0.1667, 0.2158], ["Si", 0.5, 0.5, 0.2158], ["Si", 0.6667, 0.8333, 0.2158], ["Si", 0.5, 1.0, 0.2158], ["Si", 0.6667, 0.3333, 0.2158], ["Si", 0.8333, 0.6667, 0.2158], ["Si", 0.8333, 0.1667, 0.2158], ["C", 0.1667, 0.6667, 0.2293], ["C", 0.3333, 0.0, 0.2293], ["C", 0.1667, 0.1667, 0.2293], ["C", 0.3333, 0.5, 0.2293], ["C", 0.5, 0.8333, 0.2293], ["C", 0.5, 0.3333, 0.2293], ["C", 0.6667, 0.6667, 0.2293], ["C", 0.8333, 0.0, 0.2293], ["C", 0.6667, 0.1667, 0.2293], ["C", 0.8333, 0.5, 0.2293], ["C", 0.0, 0.8333, 0.2293], ["C", 0.0, 0.3333, 0.2293], ["H", 0.1667, 0.6667, 0.2522], ["H", 0.3333, 0.0, 0.2522], ["H", 0.1667, 0.1667, 0.2522], ["H", 0.3333, 0.5, 0.2522], ["H", 0.5, 0.8333, 0.2522], ["H", 0.5, 0.3333, 0.2522], ["H", 0.6667, 0.6667, 0.2522], ["H", 0.8333, 0.0, 0.2522], ["H", 0.6667, 0.1667, 0.2522], ["H", 0.8333, 0.5, 0.2522], ["H", 0.0, 0.8333, 0.2522], ["H", 0.0, 0.3333, 0.2522], ["N", 0.7689, 0.7152, 0.9114], ["O", 0.927, 0.1165, 0.6666], ["Al", 0.7642, 0.0875, 0.6838], ["O", 0.5765, 0.2526, 0.7663], ["Al", 0.8201, 0.7313, 0.8734], ["Al", 0.5009, 0.3422, 0.9517], ["Si", 0.7671, 0.9758, 0.9419], ["O", 0.8387, 0.1426, 0.9628], ["O", 0.6598, 0.7768, 0.7531], ["O", 0.7711, 0.9545, 0.7109], ["Al", 0.0682, 0.8395, 0.7033], ["Si", 0.1847, 0.6872, 0.7995], ["N", 0.5218, 0.1136, 0.7131], ["Al", 0.2253, 0.9557, 0.8949], ["Si", 0.6223, 0.2768, 0.6944], ["O", 0.6428, 0.6738, 0.7001], ["Al", 0.5623, 0.4267, 0.8413], ["Si", 0.0235, 0.6735, 0.8987], ["N", 0.2362, 0.9878, 0.8564], ["Al", 0.4655, 0.7118, 0.9407], ["N", 0.4198, 0.4898, 0.8307], ["Si", 0.4984, 0.3128, 0.6366], ["Si", 0.6041, 0.5662, 0.9063], ["N", 0.0548, 0.834, 0.9149], ["Si", 0.4921, 0.6201, 0.8556], ["Si", 0.2891, 0.0087, 0.7961], ["O", 0.9953, 0.4991, 0.7202], ["N", 0.5021, 0.2655, 0.8632], ["N", 0.8348, 0.7869, 0.7981], ["Al", 0.724, 0.3424, 0.7892], ["Al", 0.1633, 0.6216, 0.7046], ["O", 0.9149, 0.9558, 0.946], ["O", 0.7004, 0.4628, 0.8154], ["O", 0.2416, 0.1019, 0.6772], ["O", 0.2316, 0.8106, 0.7025], ["O", 0.221, 0.8597, 0.9639], ["O", 0.1973, 0.3203, 0.7943], ["Si", 0.7926, 0.1083, 0.8229], ["Al", 0.3808, 0.9532, 0.9419], ["O", 0.329, 0.6475, 0.9658], ["O", 0.0376, 0.8414, 0.6657], ["O", 0.1363, 0.2447, 0.7096], ["Al", 0.6976, 0.8272, 0.7878], ["N", 0.9854, 0.5125, 0.6265], ["Al", 0.0666, 0.3685, 0.7088], ["O", 0.3504, 0.2141, 0.7304], ["O", 0.4176, 0.8285, 0.921], ["O", 0.8539, 0.7044, 0.6196], ["N", 0.7058, 0.4246, 0.7153], ["O", 0.0466, 0.6963, 0.8141], ["N", 0.1313, 0.0219, 0.7993], ["N", 0.6399, 0.8345, 0.9611], ["O", 0.748, 0.2694, 0.6715], ["O", 0.6389, 0.8364, 0.6224], ["O", 0.9431, 0.5309, 0.9175], ["Si", 0.9886, 0.1693, 0.6354], ["Si", 0.2168, 0.1503, 0.708], ["Al", 0.5232, 0.9007, 0.8897], ["N", 0.8576, 0.5103, 0.7698], ["Si", 0.8117, 0.4129, 0.6463], ["O", 0.9145, 0.6874, 0.719], ["Si", 0.8642, 0.5177, 0.7344], ["O", 0.891, 0.2138, 0.7129], ["Al", 0.4457, 0.9218, 0.701], ["O", 0.4926, 0.978, 0.6208], ["O", 0.1409, 0.3254, 0.9642], ["O", 0.7926, 0.2395, 0.806], ["O", 0.3569, 0.1849, 0.9658], ["N", 0.344, 0.1627, 0.6241], ["O", 0.1277, 0.4939, 0.6766], ["Al", 0.1798, 0.0147, 0.6437], ["O", 0.2152, 0.6912, 0.7658], ["O", 0.4253, 0.1285, 0.8143], ["Si", 0.409, 0.0983, 0.8495], ["N", 0.8655, 0.6722, 0.9623], ["N", 0.5742, 0.398, 0.9161], ["N", 0.5627, 0.9277, 0.6719], ["O", 0.8456, 0.1607, 0.6199], ["Al", 0.7467, 0.59, 0.695], ["O", 0.9935, 0.1206, 0.7603], ["Si", 0.9683, 0.7003, 0.6421], ["N", 0.6213, 0.5842, 0.8677], ["Si", 0.3074, 0.4871, 0.8046], ["O", 0.5188, 0.0245, 0.9666], ["N", 0.4039, 0.0784, 0.9115], ["O", 0.5043, 0.011, 0.8572], ["Si", 0.5065, 0.8507, 0.6387], ["N", 0.7117, 0.9993, 0.9085], ["O", 0.9583, 0.4428, 0.9659], ["Al", 0.9516, 0.0882, 0.7242], ["O", 0.9511, 0.2661, 0.9103], ["N", 0.6655, 0.341, 0.6231], ["O", 0.3338, 0.0119, 0.7626], ["O", 0.3144, 0.8582, 0.8094], ["O", 0.2128, 0.5662, 0.815], ["N", 0.4782, 0.7635, 0.8598], ["Si", 0.6372, 0.7942, 0.72], ["N", 0.1364, 0.332, 0.6258], ["Al", 0.0823, 0.7991, 0.8507], ["Si", 0.8013, 0.1684, 0.8926], ["Si", 0.5434, 0.243, 0.8976], ["O", 0.5276, 0.317, 0.6713], ["O", 0.9211, 0.638, 0.8694], ["O", 0.072, 0.9931, 0.7191], ["Si", 0.0842, 0.1516, 0.7889], ["O", 0.6977, 0.2403, 0.8971], ["O", 0.0245, 0.0359, 0.6228], ["O", 0.4044, 0.5885, 0.7782], ["O", 0.495, 0.4585, 0.624], ["Al", 0.8527, 0.6245, 0.7981], ["N", 0.9509, 0.8745, 0.8515], ["O", 0.4986, 0.491, 0.9665], ["Si", 0.4558, 0.1547, 0.7439], ["O", 0.1386, 0.837, 0.6225], ["N", 0.6557, 0.9422, 0.8105], ["O", 0.176, 0.7491, 0.8806], ["Al", 0.8389, 0.4989, 0.948], ["O", 0.4754, 0.601, 0.9136], ["O", 0.4736, 0.7932, 0.7242], ["N", 0.8473, 0.5658, 0.6647], ["O", 0.9458, 0.0863, 0.8141], ["O", 0.8169, 0.1431, 0.8575], ["N", 0.3414, 0.6838, 0.6279], ["Al", 0.3436, 0.6508, 0.7501], ["Si", 0.9599, 0.9243, 0.8185], ["Al", 0.4872, 0.8838, 0.8306], ["O", 0.2374, 0.5291, 0.724], ["Al", 0.9928, 0.3118, 0.9459], ["O", 0.6719, 0.3563, 0.9659], ["Si", 0.9059, 0.8001, 0.9351], ["Al", 0.1679, 0.5128, 0.6402]]}, "definitions": "The barrier for holes is the channel's valence edge less the insulator's, and that for electrons is the insulator's conduction edge less the channel's. By our own rule, the glass's valence edge passes over one filled level for every 20 anions, which in oxides usually puts it 0.2 to 0.7 eV under the highest, and with nitrogen can put it further. Its conduction edge passes over up to as many empty levels that are spread over fewer than ten atoms.", "run_times": ["r²SCAN and HSE06 on the channel's crystal (8 atoms): 8 s on 16 vCPUs (Intel Xeon).", "melt, quench and vibrations of the glass with PET-MAD, 6 runs (126 atoms): 1,967 to 2,327 s each on 4 vCPUs (Intel Xeon).", "r²SCAN relaxation of the glass in the DFT code, 6 runs (126 atoms): 115 to 253 s each on 16 vCPUs (AMD EPYC, Intel Xeon).", "levels of the glass in the DFT code, once with HSE06 and twice with dielectric-dependent PBE0, 6 runs (126 atoms): 173 to 290 s each on 16 vCPUs (AMD EPYC, Intel Xeon).", "melt and quench of the insulator on the channel with PET-MAD, 10 runs (299 atoms): 778 to 2,802 s each on 16 vCPUs (AMD EPYC, Intel Xeon).", "r²SCAN relaxation of the stack in the DFT code, 10 runs (395 atoms): 157 to 637 s each on 16 vCPUs (AMD EPYC, Intel Xeon)."]}